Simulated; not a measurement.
{"formula": "AgTcH2Cl8", "space_group": "P-1", "property": "refractive index and optical absorption", "method": {"name": "r²SCAN+rVV10 by independent particles, moved to HSE06's gap, without excitons, local fields, phonons or spin–orbit coupling", "program": "dft", "known_error": "We have no test on magnets, and in our tests on 54 other crystals with direct gaps over 1.2 eV, it missed the refractive index measured below the gap by 3% on average."}, "notes": ["The onsets share the error of HSE06's gap. In our one test on a magnet of a 4d or 5d metal HSE06's gap was about 2 eV wider than the measured one, and in 44 magnetic insulators of 3d metals it missed by 0.7 eV on average.", "The remaining notes are on the crystal's structure and ground state.", "Without a U, the gap in r²SCAN+rVV10 of a compound with moments on an open d shell can be several times too narrow.", "r²SCAN+rVV10 can choose the wrong magnetic order, or give one to a crystal that really has none."], "caution": "Some of these results are doubtful; see the notes after them.", "values": {"refractive_index_at_long_wavelengths": 2.46, "electronic_permittivity": 6.08, "refractive_index_at_589_nm": 1.97, "refractive_index_at_589_nm_by_polarisation": {"at 8° from c": 1.66, "at 32° from a": 1.95, "at 33° from b": 2.27}, "birefringence_at_long_wavelengths": 0.838, "birefringence_at_589_nm": 0.613, "abbe_number": null, "onset_of_direct_absorption_at_1_per_μm_eV": 1.05, "onset_above_band_gap_eV": 0.02, "onset_of_direct_absorption_at_10_per_μm_eV": 1.1, "direct_absorption_at_589_nm_per_μm": 10, "efficiency_of_an_ideal_solar_cell_0.5_μm_thick_by_direct_absorption_percent": 31.0}, "structure": {"cell": {"a": 5.764, "b": 6.212, "c": 7.458, "alpha": 92.9, "beta": 88.4, "gamma": 90.87}, "sites": [["Ag", "1a", 0, 0, 0], ["Tc", "1b", 0, 0, 0.5], ["H", "2i", 0.259, 0.318, 0.2277], ["Cl", "2i", 0.2274, 0.813, 0.2818], ["Cl", "2i", 0.2353, 0.8711, 0.7234], ["Cl", "2i", 0.245, 0.3064, 0.4749], ["Cl", "2i", 0.2671, 0.3149, 0.0415]], "relaxed_in": "r²SCAN+rVV10", "starting_structure": "a calculated one from the Alexandria database"}, "ground_state": {"method": "r²SCAN+rVV10", "program": "dft", "energy_above_hull_meV_per_atom": 21, "magnetic_order": "antiferromagnetic"}, "notes_on_the_results": {"notes": ["Every transition is moved up by 0.87 eV, which makes the least direct gap 1.05 eV, as in HSE06. The band gap in HSE06 is 1.03 eV, and without phonons nothing is absorbed between the two.", "The transition across r²SCAN+rVV10's least direct gap is weak: its Kane energy 2|p|²/m is 0.10 eV, as a mean over polarisations. No transition at that point up to 3.0 eV higher has a mean Kane energy of 1 eV. But absorption is strong just above that gap, so the transition across the least direct gap doesn't describe the edge.", "The polarisations' onsets lie close together: their spread, from where one reaches 1 per μm to where all do, is 0.08 eV.", "Up to 8 eV, the mean ε₂, smoothed by 0.1 eV, has 6 peaks, of which the lowest in energy and the most prominent are 6.0 at 1.4 eV, 3.2 at 3.8 eV, 2.7 at 6.3 eV and 2.6 at 7.2 eV.", "Light of 589 nm lies above the direct gap, so the index there is the real part of a complex one, which we haven't tested and which can change fast with the wavelength. The mean index rises by 0.2925 from 656 to 486 nm, for an Abbe number of 3.3, which doesn't count, since the crystal absorbs at or near those wavelengths.", "Sunlight (AM1.5G) offers 46.8 mA/cm² above the band gap of 1.03 eV, of which a film 500 nm thick on a mirror, with no reflection at its front, absorbs 45.7. With only the radiative loss of a perfect absorber with that gap, a film's efficiency would be 31.0%. That is as uncertain as the absorption near the edge.", "The shift exceeds the gap that it corrects, so the strength of the absorption near the edge is uncertain. Where that absorption is strong, the index is uncertain too, even at long wavelengths. In a magnet one shift for all transitions is crude, and those within an ion's own shell, which colour many such crystals, are missing. Local fields would lower the index and the absorption most for light polarised perpendicular to its chains."]}, "run_times": {"this_property": ["HSE06 single point with band energies (24 atoms, 18 k-points, bands at 8 k-points, spin-polarised): 40 s on 32 vCPUs (Intel Xeon).", "r²SCAN+rVV10 single point with independent-particle optics (24 atoms, 180 k-points, 90-point k-mesh for the optics, 202 bands, k·p interpolation between the k-points, spin-polarised): 2.6 min on 16 vCPUs (Intel Xeon).", "r²SCAN+rVV10 single point with independent-particle optics (24 atoms, 180 k-points, 1 k-point for the optics, 40 empty bands, spin-polarised): 2.2 min on 16 vCPUs (Intel Xeon).", "Together these used 99 vCPU-minutes."]}}